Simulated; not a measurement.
{"formula": "NH6AsO4", "space_group": "I-42d", "property": "the elastic constants, and the bulk, shear and Young's moduli", "method": {"name": "small strains, starting from the crystal as relaxed in rVV10", "program": "VASP 6.6.1", "run_in": "rVV10", "as_run": ["VASP strained the relaxed crystal, in rVV10."], "in_general": "The cell is strained slightly along each independent direction, its atoms are relaxed, and the elastic constants are read from the stresses, in the ground state's own method and magnetic order. The moduli are Hill's means for a dense polycrystal at 0 K. They say how a perfect crystal gives at first, and nothing of when it yields or breaks. Our DFT code, VASP or ABINIT gives the forces and stresses, and our own scripts fit the constants to them. Outside our DFT code they also relax the atoms, and they correct VASP's stress for its cutoff.", "caveats": ["In the real crystal, the H of each of the shortest hydrogen bonds lies in one of two places at random. Here it lies midway between them."]}, "notes": ["VASP strained the relaxed crystal, in rVV10."], "caution": "Some of these results are doubtful; see the notes after them.", "structure": {"cell": {"a": 7.653, "c": 7.723}, "sites": [["N", "4a", 0, 0, 0], ["H", "8d", 0.3421, 0.25, 0.125], ["H", "16e", 0.0186, 0.6106, 0.3257], ["As", "4b", 0, 0, 0.5], ["O", "16e", 0.091, 0.6631, 0.8754]], "relaxed_in": "rVV10", "starting_structure": "a calculated one from the Materials Project"}, "values": {"bulk_modulus_in_GPa": null, "shear_modulus_in_GPa": null, "Young's_modulus_in_GPa": null}, "notes_on_the_results": {"notes": ["Stiffness: a strain of about 1% moves atoms by up to 0.26 Å, and that cell ends about 8 meV per atom below the relaxed crystal. So the crystal is unstable, or only a small barrier keeps it from a lower structure, and there are no reliable elastic constants. Atoms of the site H1 move furthest, one of them roughly along b, under the strain ε₃ = +1%, ε₆ = −1.5% (x along a and y in the plane of a and b).", "A linear fit to the stresses all the same gives, in GPa, C₁₁ = 86.5, C₁₂ = 26.8, C₁₃ = 23.2, C₃₃ = 29.7, C₄₄ = 10.4, C₆₆ = −6.0 (atoms relaxed under strains of about 1%, x along a and y in the plane of a and b). By those the crystal would be mechanically unstable. These numbers may be far off, and don't count as results.", "That fit includes the lower structure's stress, so its numbers aren't this crystal's."]}, "run_times": {"this_calculation": ["The learned potential PET-OMat, finite-difference Hessian to precondition DFT's relaxation, 4 runs (24 atoms): 14 to 20 s each on 4 vCPUs (Intel Xeon), summing to 67 s.", "VASP, rVV10 relaxation in a fixed cell for the elastic constants, 4 runs (24 atoms, 5×5×5 k-mesh): from 9.6 min (11 steps) to 20 min (16 steps) on 32 vCPUs, summing to 61 min.", "Together these used 33 vCPU-hours."]}}